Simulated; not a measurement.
{"compound": "Zr(iPr-amd)2Cl2", "formula": "C16H34Cl2N4Zr", "g_per_mol": 444.6, "ligands_with_charges_guessed_from_their_bond_lengths": {"iPr-amd": "CC(C)N=C(C)[N-]C(C)C, bound by 2 N", "Cl": "[Cl-], bound by 1 Cl"}, "crystal": "The start is a measured structure (at 293 K, Ren et al., 2013, doi:10.1021/om400458r; COD 4081121). As it's used here, it's in P2_1/c and is made of molecules, with 8 C16H34Cl2N4Zr in a primitive cell.", "method": "Plane-wave PAW DFT in VASP 6.6.1, at 520 eV, without spin–orbit coupling. rev-vdW-DF2 relaxed the crystal, with its cell and in its starting symmetry unless a mode at Γ proved clearly unstable, and the free molecule. r²SCAN-D4, r²SCAN+rVV10 and, in all but the dearest crystals, PBE0-D4 are single points on those structures. The compound is taken to stay this crystal and to evaporate whole: melting, other crystal forms, the loss of a ligand and decomposition weren't calculated, so a value doesn't show that it can be sublimed. Each molecule is in a cube that keeps it over 9 Å from its images, with a dipole correction. The crystal's k-mesh is 2×1×1 for its energies, in a primitive cell of 9.7×14.5×30.6 Å, and repeats over at least 10.5 Å for its relaxation. PBE0's exact exchange is cut off at 7 Å in both phases. No larger or smaller molecule was tried in the vapour. Its vibrations weren't calculated, so it has no vapour pressure, and the crystal's stability is untested.", "known_errors": ["In a check against measurements, rev-vdW-DF2 met our marks for enthalpies and temperatures, but missed our mark for changes between like compounds. They're mostly halides, carbonyls, cyclopentadienyls and β-diketonates, with no amide or alkoxide. Some vibrations, single points and gases' shapes were redone after its first scores.", "On 69 measured crystals the enthalpy's mean error was 13% in rev-vdW-DF2, 13% in r²SCAN-D4, 19% in r²SCAN+rVV10 and 11% in PBE0-D4, with biases of +8%, +3%, +17% and +3%. Part of that is the measurements', as two of one compound differ by 13% on average, in the 39 that have several. In rev-vdW-DF2 the change between 92 like pairs was off by 14 kJ/mol (81% of its mean size), with the right sign in 40 of the 53 changes of 10 kJ/mol or more.", "On 29, the kelvins at which a measured pressure is reached were off by 8%, 12%, 8% and 12%, in that order of methods, and the pressures by a mean 1.0, 1.6, 1.0 and 1.7 powers of ten. For the 16 metal-organics, hypothetical packings included, log10 of the calculated pressure over the measured one averaged +1.2, +1.9, +0.1 and +2.4, and 9 M(acac)3's entropies of sublimation were 12 to 20% too high, which r²SCAN+rVV10's high enthalpies offset.", "Hypothetical packings were off by 24% in 25 enthalpies and 15% in 6 temperatures, in rev-vdW-DF2. The worst temperature, ZrBr4's, was off by -44%.", "A second DFT program, our DFT code, repeated 44 early crystals' static energies on the same structures. It differed by a mean 1.5% in r²SCAN+rVV10, but was always lower in rev-vdW-DF2: by 4 to 7% for compounds with carbon, and by up to 18% for halides.", "In small crystals, 680 eV (six tested) or finer grids (five) moved the static energies by 0.6% at most. Another 3 Å on the least vacuum and the mesh's least repeat (eleven) moved them by up to 0.3%, or 2% in SbI3. A larger cell for the vibrations moved six crystals' entropies by up to 1.6%, and their lowest optical modes by up to 7%, but in 39 whose first cell had forces of over 0.04 eV/Å it moved the entropy by up to 6%, and in 17 of those a low mode by 10 to 58%. ", "For a random 30 early molecules of over 35 atoms, a longer search of the gas's shapes, from another seed, gained at most 0.6 kJ/mol (0.3% of the static energy). "], "spin": {"net_unpaired_electrons": "0", "about": "No other spin of the crystal's own molecule was calculated."}, "sublimation": [{"change": "Zr(iPr-amd)2Cl2, crystal → Zr(iPr-amd)2Cl2, gas", "static_energy_kJ_per_mol": {"rev-vdW-DF2": 139.7, "r²SCAN-D4": 120.3, "r²SCAN+rVV10": 143.6, "PBE0-D4": 115.1, "range": "28.5 kJ/mol, 22% of their mean size"}, "enthalpy_at_298_K_kJ_per_mol_guessed_as_2RT_less": {"rev-vdW-DF2": 134.7, "r²SCAN-D4": 115.3, "r²SCAN+rVV10": 138.6, "PBE0-D4": 110.1, "range": "28.5 kJ/mol, 23% of their mean size"}}], "parts_of_the_first_static_energy_kJ_per_mol": {"parting_the_rigid_molecules_in_rev-vdW-DF2": 154.1, "their_relaxing_in_the_gas_in_rev-vdW-DF2": -14.4, "the_D4_term_of_r²SCAN-D4": 78.0, "the_D4_term_of_PBE0-D4": 126.6}, "in_rev-vdW-DF2": {"mean_bonds_Å": {"measured": {"Zr–Cl": 2.426, "Zr–N": 2.2}, "relaxed_crystal": {"Zr–Cl": 2.448, "Zr–N": 2.223}, "gas": {"Zr–Cl": 2.419, "Zr–N": 2.235}}, "crystal": {"density_g_per_cm3": 1.399, "short_contacts_between_molecules_Å": {"H···H": 1.95, "Cl···H": 2.59, "C···H": 2.6}, "space_group": "P2_1/c", "hall_symbol": "-P 2ybc", "cell_Å_and_degrees": [9.695, 30.635, 15.865, 90.0, 116.415, 90.0], "fractional_sites": "Zr 0.1340 0.4765 0.2634; Zr 0.5869 0.2787 0.8864; Cl 0.3961 0.4914 0.2839; Cl 0.0287 0.5501 0.2190; Cl 0.7629 0.2943 0.0507; Cl 0.3523 0.2658 0.9038; N 0.0845 0.4412 0.1309; N 0.9043 0.4475 0.1806; N 0.1919 0.4185 0.3589; N 0.1790 0.4849 0.4118; N 0.6743 0.2118 0.8859; N 0.5030 0.2413 0.7513; N 0.4965 0.3439 0.8228; N 0.7162 0.3185 0.8286; C 0.1979 0.4719 0.0322; C 0.2842 0.3988 0.1122; C 0.6429 0.4788 0.1249; C 0.7827 0.4445 0.2852; C 0.3750 0.3596 0.3726; C 0.0894 0.3498 0.2733; C 0.3428 0.5490 0.4871; C 0.0653 0.5471 0.4557; C 0.8246 0.4104 0.0245; C 0.3008 0.4265 0.5346; C 0.1491 0.4305 0.0658; C 0.7558 0.4430 0.1826; C 0.2142 0.3711 0.3616; C 0.2107 0.5198 0.4811; C 0.9370 0.4331 0.1120; C 0.2229 0.4430 0.4349; C 0.7775 0.1786 0.0439; C 0.9321 0.1760 0.9521; C 0.4245 0.2903 0.6141; C 0.2379 0.2366 0.6277; C 0.2153 0.3561 0.7340; C 0.3667 0.3862 0.8981; C 0.8796 0.2714 0.7847; C 0.9929 0.3350 0.8947; C 0.6145 0.1701 0.7360; C 0.6330 0.3912 0.7528; C 0.7695 0.1762 0.9456; C 0.4062 0.2452 0.6498; C 0.3708 0.3746 0.8053; C 0.8512 0.3176 0.8097; C 0.5956 0.2076 0.7910; C 0.6152 0.3515 0.8023; H 0.0974 0.4925 0.9908; H 0.2522 0.4633 0.9865; H 0.2803 0.4908 0.0926; H 0.2466 0.3682 0.1317; H 0.3748 0.4136 0.1763; H 0.3335 0.3910 0.0634; H 0.6183 0.4771 0.0502; H 0.6926 0.5111 0.1521; H 0.5337 0.4756 0.1299; H 0.8633 0.4187 0.3269; H 0.8334 0.4762 0.3168; H 0.6732 0.4408 0.2899; H 0.4649 0.3721 0.4397; H 0.3932 0.3745 0.3150; H 0.3886 0.3240 0.3710; H 0.9732 0.3586 0.2638; H 0.1013 0.3140 0.2785; H 0.0997 0.3604 0.2100; H 0.4500 0.5303 0.5086; H 0.3129 0.5644 0.4183; H 0.3647 0.5748 0.5399; H 0.9681 0.5263 0.4480; H 0.0334 0.5644 0.3887; H 0.0853 0.5714 0.5112; H 0.8680 0.3779 0.0183; H 0.8075 0.4295 0.9616; H 0.7127 0.4059 0.0248; H 0.2193 0.4259 0.5658; H 0.3964 0.4483 0.5784; H 0.3465 0.3934 0.5382; H 0.0600 0.4143 0.0033; H 0.7057 0.4107 0.1532; H 0.2018 0.3577 0.4228; H 0.2446 0.5051 0.5513; H 0.8365 0.1494 0.0847; H 0.6611 0.1801 0.0398; H 0.8414 0.2077 0.0819; H 0.9296 0.1734 0.8822; H 0.9987 0.1482 0.9953; H 0.9932 0.2063 0.9857; H 0.5446 0.2958 0.6272; H 0.3908 0.3160 0.6495; H 0.3510 0.2924 0.5377; H 0.2243 0.2042 0.6533; H 0.1646 0.2380 0.5512; H 0.1968 0.2611 0.6622; H 0.1220 0.3789 0.7255; H 0.1925 0.3245 0.7584; H 0.2130 0.3512 0.6646; H 0.3568 0.3563 0.9338; H 0.2674 0.4074 0.8848; H 0.4725 0.4035 0.9457; H 0.7800 0.2589 0.7221; H 0.9033 0.2490 0.8439; H 0.9805 0.2711 0.7700; H 0.9803 0.3700 0.9046; H 0.0977 0.3304 0.8853; H 0.0076 0.3175 0.9590; H 0.6728 0.1422 0.7812; H 0.6836 0.1808 0.7001; H 0.5027 0.1591 0.6812; H 0.5594 0.4184 0.7524; H 0.6030 0.3827 0.6790; H 0.7528 0.4027 0.7846; H 0.7130 0.1449 0.9141; H 0.4421 0.2208 0.6122; H 0.3908 0.4052 0.7754; H 0.8289 0.3388 0.7485"}, "gas": {"Zr(iPr-amd)2Cl2": {"search": "The learned potential OrbMol-v2 relaxed 40 shaken starts, with any groups turned, and no other isomer tried. DFT relaxed the shape that it has in the crystal's start, and the potential's lowest. They ended within 0.3 kJ/mol.", "ligand_atoms_at_bonding_distance": "Zr has 2 Cl and 4 N", "dipole_D": 5.68, "structure_Å": "Zr 0.269 -0.359 -0.196; Cl 0.191 -2.755 0.124; Cl 2.090 -0.287 -1.787; N -1.572 -0.303 -1.434; N -0.580 1.610 -0.880; N -0.680 0.070 1.799; N 1.498 0.401 1.488; C -1.517 -1.925 -3.288; C -3.150 -2.187 -1.373; C 0.926 3.348 -1.769; C -0.037 3.496 0.567; C -2.285 -1.535 2.760; C -3.052 0.624 1.685; C 3.600 -0.853 1.770; C 3.614 1.568 1.035; C -2.272 1.720 -2.741; C 0.721 0.349 3.872; C -2.390 -1.196 -2.258; C -0.278 3.038 -0.873; C -1.953 -0.062 2.500; C 2.905 0.509 1.883; C -1.472 1.021 -1.673; C 0.497 0.280 2.385; H -0.973 -1.208 -3.923; H -2.134 -2.567 -3.937; H -0.775 -2.556 -2.777; H -3.813 -1.660 -0.670; H -2.446 -2.803 -0.795; H -3.767 -2.854 -1.994; H 0.738 3.033 -2.807; H 1.815 2.806 -1.414; H 1.145 4.428 -1.764; H -0.923 3.305 1.192; H 0.812 2.946 1.002; H 0.188 4.573 0.595; H -1.500 -2.017 3.363; H -2.357 -2.084 1.809; H -3.244 -1.628 3.295; H -2.823 1.691 1.539; H -4.021 0.540 2.200; H -3.137 0.154 0.693; H 3.087 -1.611 2.382; H 3.590 -1.198 0.724; H 4.647 -0.785 2.104; H 3.142 2.554 1.159; H 3.577 1.294 -0.030; H 4.669 1.651 1.337; H -3.349 1.655 -2.520; H -2.107 1.234 -3.715; H -1.998 2.776 -2.834; H -0.198 0.152 4.435; H 1.103 1.342 4.158; H 1.476 -0.392 4.175; H -3.140 -0.594 -2.803; H -1.154 3.597 -1.254; H -1.889 0.462 3.472; H 2.957 0.839 2.937"}}}, "run_times": ["r²SCAN single point on a molecule, to choose its spin, in VASP (57 atoms): 82 s on 16 vCPUs (AMD EPYC).", "rev-vdW-DF2 relaxation of a crystal and its cell in VASP, 5 runs (456 atoms): 6,777 to 12,477 s each on 32 vCPUs (AMD EPYC, Intel Xeon).", "single points on a crystal, up to r²SCAN+rVV10, in VASP (456 atoms): 3,411 s on 32 vCPUs (AMD EPYC).", "single points on a crystal, up to PBE0, in VASP (456 atoms): 17,682 s on 32 vCPUs (AMD EPYC).", "rev-vdW-DF2 single point on a molecule in its crystal's shape, in VASP, 2 runs (57 atoms): 194 to 206 s each on 16 vCPUs (Intel Xeon).", "a search of a molecule's shapes, with the learned potential OrbMol-v2 (57 atoms): 325 s on 8 vCPUs (AMD EPYC).", "rev-vdW-DF2 relaxation of a molecule in VASP, 2 runs (57 atoms): 1,124 to 1,356 s each on 16 vCPUs (AMD EPYC, Intel Xeon).", "single points on a molecule, up to r²SCAN+rVV10, in VASP (57 atoms): 735 s on 16 vCPUs (AMD EPYC).", "single points on a molecule, up to PBE0, in VASP (57 atoms): 321 s on 16 vCPUs (Intel Xeon)."]}